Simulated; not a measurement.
{"formula": "NaBa3PaO6", "space_group": "R-3c", "property": "band gap", "method": {"name": "HSE06, without phonons or spin–orbit coupling, but for the values that name the coupling", "program": "dft", "known_error": "In our three tests on gaps that end in an empty f level, HSE06 without spin–orbit coupling lay 0 to 1.1 eV above the measured optical gap."}, "notes": ["HSE06's band edges were sought on its k-mesh, at points where the ground state's bands lie at or near their edges, and where its own levels pointed to a narrower gap. So a place that symmetry doesn't fix is usually taken from those bands, and is only rough.", "The change that spin–orbit coupling makes to the gap is from HSE06 made self-consistent with it.", "Coordinates of k are in the reciprocal axes of the conventional cell.", "The remaining notes are on the crystal's structure and ground state.", "Few compounds of Pa have been made, so a missing competing phase is likelier than usual."], "structure": {"cell": {"a": 10.667, "c": 12.235}, "sites": [["Na", "6a", 0, 0, 0.25], ["Ba", "18e", 0.3436, 0, 0.25], ["Pa", "6b", 0, 0, 0], ["O", "36f", 0.029, 0.1805, 0.3971]], "relaxed_in": "r²SCAN", "starting_structure": "a guess, made by putting other elements into another crystal's structure, and relaxing or resizing it with learned potentials"}, "values": {"band_gap_eV": 5.45, "gap_type": "indirect", "valence_top_at": "near k = (0.44, 0, 0.39)", "conduction_bottom_at": "near k = (0, 0, 1)", "least_direct_gap_eV": 5.52, "least_direct_gap_at": "near k = (0, 0, 1)", "band_gap_with_spin_orbit_eV": 5.22, "least_direct_gap_with_spin_orbit_eV": 5.25}, "ground_state": {"method": "r²SCAN", "program": "dft", "energy_above_hull_meV_per_atom": 0, "band_gap_eV": 3.95, "band_gap_with_spin_orbit_eV": 3.71, "magnetic_order": "none"}, "run_times": {"this_property": ["HSE06 single point with band energies, 2 runs (22 atoms, 3×3×3 k-mesh): 95 s (bands at 3 k-points) and 3.8 min (bands at 7 k-points) on 16 vCPUs (AMD EPYC).", "HSE06+SOC single point with band energies (22 atoms, 3×3×3 k-mesh, bands at 3 k-points): 12 min on 16 vCPUs (Intel Xeon).", "Together these used 4.6 vCPU-hours."]}}